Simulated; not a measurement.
{"formula": "La2(C3H2O6)3·6H2O", "space_group": "R32", "property": "one free layer's structure and bands, and the energy to peel it off the crystal", "method": {"name": "r²SCAN+rVV10, with HSE06 for the gap that is marked so", "program": "dft", "known_error": "In our tests its exfoliation energies lay within the wide scatter of measurements for three crystals and 35% under the one measurement for a fourth, the gaps of 11 monolayers were on average a fifth narrower than tunnelling spectra give on a substrate (which itself narrows them), and the ionisation energies of three dichalcogenides were within 0.15 eV of the usual values on a substrate, so that with the narrow gaps their affinities came out 0.4 to 0.6 eV too large, while wide-gap BN's ionisation energy was 1.5 eV too small. Those tests were all without HSE06."}, "notes": ["Energies are for each Å² that the layer has in the crystal.", "The layers touch through hydrogen atoms and may be held by hydrogen bonds, which hold none of the crystals in our tests.", "The layer's values leave out spin–orbit coupling.", "The shortest contact between the crystal's layers is H–O.", "The layer was relaxed with about 14 Å of vacuum between its images, keeping its symmetry, and wasn't tested for distortions or unstable vibrations. Its cell is converged to about 0.3% by its stress, with any steps made between relaxations in fixed cells.", "The space group and the ground state are the bulk crystal's, as are the sizes of the errors in the later notes, though their warnings about the method hold for the layer too.", "The remaining notes are on the crystal's structure and ground state.", "The gap in r²SCAN+rVV10 is typically 20 to 30% too narrow, by our tests."], "caution": "Some of these results are doubtful; see the notes after them.", "structure": {"free_layer": {"layer_group_in_its_standard_setting": "p321", "cell": {"a": 9.228, "b": 9.228, "gamma": 120.0}, "columns": ["element", "x", "y", "height_Å"], "atoms": [["La", 0.6667, 0.3333, -2.256], ["La", 0.3333, 0.6667, 2.256], ["H", 0.3266, 0.1104, -3.204], ["H", 0.7838, 0.6734, -3.204], ["H", 0.8896, 0.2162, -3.204], ["H", 0.0363, 0.3929, -3.03], ["H", 0.3566, 0.9637, -3.03], ["H", 0.6071, 0.6433, -3.03], ["H", 0.1668, 0.4768, -0.373], ["H", 0.3099, 0.8332, -0.373], ["H", 0.5232, 0.6901, -0.373], ["H", 0.4768, 0.1668, 0.373], ["H", 0.6901, 0.5232, 0.373], ["H", 0.8332, 0.3099, 0.373], ["H", 0.3929, 0.0363, 3.03], ["H", 0.6434, 0.6071, 3.03], ["H", 0.9637, 0.3567, 3.03], ["H", 0.1104, 0.3266, 3.204], ["H", 0.2162, 0.8896, 3.204], ["H", 0.6734, 0.7838, 3.204], ["C", 0.0402, 0.6664, -1.27], ["C", 0.3336, 0.3738, -1.27], ["C", 0.6262, 0.9598, -1.27], ["C", 0.0, 0.5524, 0.0], ["C", 0.4476, 0.4476, 0.0], ["C", 0.5524, 0.0, 0.0], ["C", 0.3738, 0.3336, 1.27], ["C", 0.6664, 0.0402, 1.27], ["C", 0.9598, 0.6262, 1.27], ["O", 0.4058, 0.0741, -3.423], ["O", 0.6682, 0.5942, -3.423], ["O", 0.9259, 0.3318, -3.423], ["O", 0.3812, 0.305, -2.107], ["O", 0.695, 0.0761, -2.107], ["O", 0.9238, 0.6189, -2.107], ["O", 0.1825, 0.7919, -1.397], ["O", 0.2081, 0.3906, -1.397], ["O", 0.6094, 0.8175, -1.397], ["O", 0.5349, 0.136, -0.363], ["O", 0.6011, 0.4651, -0.363], ["O", 0.864, 0.3989, -0.363], ["O", 0.136, 0.5349, 0.363], ["O", 0.3989, 0.864, 0.363], ["O", 0.4651, 0.6011, 0.363], ["O", 0.3906, 0.2081, 1.397], ["O", 0.7919, 0.1825, 1.397], ["O", 0.8175, 0.6094, 1.397], ["O", 0.0761, 0.695, 2.107], ["O", 0.305, 0.3811, 2.107], ["O", 0.6188, 0.9238, 2.107], ["O", 0.0741, 0.4058, 3.423], ["O", 0.3318, 0.9259, 3.423], ["O", 0.5942, 0.6682, 3.423]], "relaxed_in": "r²SCAN+rVV10"}, "bulk_crystal": {"cell": {"a": 9.725, "c": 21.002}, "sites": [["La", "6c", 0, 0, 0.2282], ["H", "18f", 0.0234, 0.832, 0.647], ["H", "18f", 0.0707, 0.5724, 0.7838], ["H", "18f", 0.0923, 0.8436, 0.8759], ["C", "9d", 0.462, 0, 0], ["C", "18f", 0.0189, 0.3073, 0.3918], ["O", "18f", 0.0084, 0.8259, 0.1439], ["O", "18f", 0.0351, 0.2759, 0.7602], ["O", "18f", 0.0573, 0.4929, 0.2683], ["O", "18f", 0.0589, 0.858, 0.3186]], "relaxed_in": "r²SCAN+rVV10", "starting_structure": "a measured one from the Crystallography Open Database"}}, "values": {"exfoliation_energy_meV_per_Å2": 40.1, "exfoliation_energy_meV_per_atom": 62, "exfoliation_energy_without_relaxing_the_layer_meV_per_Å2": 87.4, "layer_band_gap_eV": 4.59, "layer_gap_is_direct": null, "layer_least_direct_gap_eV": 4.62, "layer_least_direct_gap_at": "M", "layer_band_gap_hse06_eV": 5.89, "layer_ionisation_energy_eV": 6.7, "layer_electron_affinity_eV": 2.11, "layer_magnetic_order": "none", "layer_thickness_between_outermost_nuclei_Å": 6.85, "layer_strain_when_freed_percent": -5.1, "layer_spacing_in_the_crystal_Å": 7.0, "shortest_contact_between_layers_Å": 1.69}, "ground_state": {"method": "r²SCAN+rVV10", "program": "dft", "energy_above_hull_meV_per_atom": 74, "magnetic_order": "none"}, "notes_on_the_results": {"notes": ["The layer changes its shape when it's freed, with atoms moving by up to 1.9 Å.", "The layer's gap comes out indirect, with its valence top at Γ and its conduction bottom at K, but by under 0.1 eV, too little for the method to settle.", "In HSE06, by the DFT code, at the same positions and without spin–orbit coupling, the layer's gap is 5.89 eV, direct or nearly so. The crystal's gap in HSE06 is 5.85 eV."]}, "run_times": {"this_property": ["r²SCAN+rVV10 single point, 4 runs (53 atoms): from 15 s to 23 s (both of those: 36 k-points) on 16 vCPUs (AMD EPYC), summing to 76 s.", "r²SCAN+rVV10 relaxation in a fixed cell, 6 runs (53 atoms, 9 k-points, cell with vacuum): from 30 s (8 steps) to 61 s (13 steps) on 16 vCPUs (AMD EPYC), summing to 4.5 min.", "r²SCAN+rVV10 single point with band energies, 2 runs (53 atoms, 9 k-points, cell with vacuum): 32 s (bands at 21 k-points) and 1.9 min (bands at 65 k-points) on 16 vCPUs (AMD EPYC).", "HSE06 single point with band energies (53 atoms, 4 k-points, bands at 2 k-points, cell with vacuum): 92 s on 32 vCPUs (AMD EPYC).", "HSE06 single point with band energies (53 atoms, 16 k-points, bands at 1 k-point): 40 s on 16 vCPUs (AMD EPYC).", "Together these used 3.2 vCPU-hours."]}}